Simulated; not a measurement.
{"formula": "SrPdCuGe2", "space_group": "I-4m2", "property": "relaxed structure and formation energy", "method": {"name": "r²SCAN", "program": "dft", "known_error": "On alloys and other crystals with few anions or none in our tests, it missed measured formation enthalpies by 0.05 eV per atom and volumes by 1.5% on average. Its competing phases and elements may have used any of our builds. Put on one zero, their energies agreed within 0.13 meV per atom in nine of ten, but about one magnetic run in fifty ended in another state."}, "notes": ["A learned potential took the relaxation's first steps, and DFT finished it. No distortion of lower symmetry was looked for, except any that an order of spins or orbitals brings, so the crystal may be unstable against one.", "The hull is built from a list of measured and predicted phases of these elements, in the same method. Most of those were relaxed by a learned potential and then loosely by DFT, which in a few left the potential's cell as it was.", "In our tests the cohesive energies of 22 transition metals missed by 0.4 eV per atom on average, and a compound carries its elements' errors in proportion.", "The states at the Fermi level are averaged over about 0.1 eV.", "The formation energy is relative to fcc Sr (ferromagnetic in r²SCAN, unlike the real metal; the moments lower that metal by about 8 meV per Sr atom), fcc Pd (ferromagnetic in r²SCAN, unlike the real metal; the moments lower that metal by about 10 meV per Pd atom), fcc Cu and diamond Ge.", "Our list of phases has no other structure of this formula, so none was compared."], "structure": {"cell": {"a": 4.338, "c": 10.205}, "sites": [["Sr", "2a", 0, 0, 0], ["Pd", "2c", 0, 0.5, 0.25], ["Cu", "2d", 0, 0.5, 0.75], ["Ge", "4e", 0, 0, 0.3724]], "relaxed_in": "r²SCAN", "before_relaxation": {"source": "a calculated one from the Alexandria database", "space_group": "I-4m2", "cell": {"a": 4.385, "c": 10.294}, "sites": [["Sr", "2a", 0, 0, 0], ["Pd", "2c", 0, 0.5, 0.25], ["Cu", "2d", 0, 0.5, 0.75], ["Ge", "4e", 0, 0, 0.3721]]}}, "values": {"formation_energy_eV_per_atom": -0.554, "energy_above_hull_meV_per_atom": 13, "cohesive_energy_eV_per_atom": 4.06, "band_gap_eV": 0.0, "states_at_fermi_level_per_eV_per_atom": 0.46, "unenhanced_sommerfeld_coefficient_mJ_per_K2_per_mol_of_atoms": 1.07, "density_g_per_cm3": 6.97, "volume_Å3_per_atom": 19.21, "magnetic_order": "none", "dimensions_of_bonding": 3, "is_polar": false, "nearest_neighbours_Å": {"Cu–Ge": 2.5, "Pd–Ge": 2.5, "Sr–Ge": 3.33}, "neighbours": {"Sr": "8 Ge at 3.33 Å, 4 Pd at 3.35 Å and 4 Cu at 3.35 Å [2 more Ge at 3.80 Å]", "Pd": "4 Ge at 2.50 Å, 4 Cu at 3.07 Å and 4 Sr at 3.35 Å", "Cu": "4 Ge at 2.50 Å, 4 Pd at 3.07 Å and 4 Sr at 3.35 Å", "Ge": "2 Pd at 2.50 Å, 2 Cu at 2.50 Å, 1 Ge at 2.60 Å and 4 Sr at 3.33 Å [1 more Sr at 3.80 Å]"}, "lowest_mixture_of_other_formulas": [{"formula": "SrCu2Ge2", "space_group": "I4/mmm", "share_of_atoms": 0.5, "formation_energy_eV_per_atom": -0.403, "structure_is_from": "the Materials Project"}, {"formula": "SrPd2Ge2", "space_group": "I4/mmm", "share_of_atoms": 0.5, "formation_energy_eV_per_atom": -0.731, "structure_is_from": "the Materials Project"}], "energy_above_that_mixture_meV_per_atom": 13}, "notes_on_the_results": {"notes": ["No lower state came from starting with parallel or opposed spins."]}, "run_times": {"relaxation_and_ground_state": ["The learned potential PET-MAD, first guess at the structure, which DFT may not use (5 atoms): 28 s on 4 vCPUs (AMD EPYC).", "r²SCAN single point, 11 runs: from 8 s (5 atoms, 400 k-points, light settings) to 36 s (10 atoms, 216 k-points, spin-polarised, light settings) on 4 vCPUs (AMD EPYC), summing to 2.7 min.", "r²SCAN single point (10 atoms, 256 k-points, spin-polarised, light settings): 16 s on 16 vCPUs (AMD EPYC).", "r²SCAN relaxation, 2 runs (5 atoms, 5 steps): 18 s (400 k-points) and 24 s (972 k-points) on 4 vCPUs (AMD EPYC).", "r²SCAN single point with band energies (5 atoms, 512 k-points, bands at 199 k-points): 28 s on 4 vCPUs (AMD EPYC).", "Together these used 22 vCPU-minutes."]}}